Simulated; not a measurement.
{"step": "CH2CO* → CHCO* + H*", "face": "Cu(111)", "about": "Part of a network of reactions for the thermal atomic layer deposition of Cu on itself. The slab was cut from the crystal at rev-vdW-DF2's lattice (a = 3.608 Å), and is 6.2 Å thick, with its lowest 50% of atoms held. In rev-vdW-DF2's tests of this slab with Cl, CO and an adatom, a finer k-mesh than the energies' moved an energy of adsorption by up to 0.02 eV (1.4%), a wider cell (where the site was the same) by 0.03 eV (2.2%), and more held layers by 0.04 eV (3.0%), where the percentages are of those energies' mean size.", "method": "Plane-wave PAW DFT in our DFT code. rev-vdW-DF2 made the structures and vibrations, from starts that learned potentials proposed, and r²SCAN+rVV10, optB88-vdW and RPBE are single points on those structures. optB88-vdW is close kin to rev-vdW-DF2, so their agreement shows little, and RPBE has no dispersion, so it binds large fragments too weakly. A star marks what is adsorbed. Each fragment is alone in its cell on a clean face, where a film that grows is crowded and rough. Energies are electronic, with no zero-point energy unless they say so. The slab is Cu64, with its lowest 32 atoms held, in a cell of 0.90 nm² by 22.5 Å, with a dipole correction. Its k-mesh is 2×2 shifted for structures and 4×4 shifted for energies, which are extrapolated from a Gaussian smearing of 0.2 eV. Each energy had a search for lower electronic states. rev-vdW-DF2's also tested for a magnet, and the other methods have spin only where it found one. Wavenumbers are with the slab held still, so by the reduced mass the stretch of a bond to one of its atoms is too low, by up to about half where that atom is much the lighter. Reactants and products are each at their lowest found, and apart, from runs that aren't among those timed here. Free molecules and solids were relaxed in rev-vdW-DF2 too, in cells and meshes of their own, and each method has one cutoff for them and the slab. Atoms count as bonded within 1.22 times the sum of their covalent radii plus 0.1 Å, and hollows of different stacking aren't told apart.", "search": "The learned potential PET-MAD began 18 scans and 40 guesses with the bonds half made, and refined the lowest, which it also tried at 24 other places. Another learned potential climbed from 32 copies of the lowest tops. DFT tried 3 of the lowest paths, and a lower one may exist. Moves between sites and conformers are taken to be faster than the step. One calculator jumped between all these structures, which is the likely cause of any warning on its trajectory's energy.", "known_errors": ["Against 15 barriers of small molecules on Ru, Rh, Ir and NiAl, derived from measurements (three are those of functionals that match molecular beams, one of them RPBE), the mean absolute error was 0.41 eV (46% of the mean size) in rev-vdW-DF2, 0.50 (55%) in r²SCAN+rVV10, 0.35 (39%) in optB88-vdW and 0.16 (18%) in RPBE. On average rev-vdW-DF2 put the 7 from the gas 0.56 eV (77%) too low, the 5 splittings on the surface 0.29 eV (31%) too low and the 3 recombinations 0.28 eV (22%) too high. In rev-vdW-DF2, 29 differences between them of over 0.2 eV (0.87 on average) were 58% off, and 86% had the right sign. So rev-vdW-DF2 missed our pass mark (0.2 eV and 25%, with differences under 50% off and 85% right in sign). RPBE met it. Trends between faces are barely tested. No measured case had a halogen, a precursor or a large ligand, or was on Mo or a silicide.", "A random 162 steps were searched again on PET-MAD alone, about three times as hard and from another seed. In rev-vdW-DF2 its top was over 0.1 eV lower (about 14% of a typical barrier) in 24, and that much higher in 11. Only 10 of the lower ones were converged saddles that lead to the products, and those were at most 0.5 eV lower.", "As a test of the program alone, VASP made r²SCAN+rVV10 single points on the same structures for 1099 steps of smaller fragments without spin. Its barriers differed from our DFT code's by a mean 0.004 eV (0.6% of their mean size), and by at most 0.03."], "outcome": "The top is a saddle that was converged on DFT's forces, with a negative curvature along its mode. DFT relaxations from its two sides gave the structures before and after it. Those could stop at 0.05 eV/Å, so either may be a shelf and no true minimum.", "top_above_the_reactants_eV": {"rev-vdW-DF2": 0.94, "r²SCAN+rVV10": 0.86, "optB88-vdW": 1.03, "RPBE": 1.08, "range": "0.22 eV, 23% of their mean size (0.17 eV without RPBE)"}, "top_above_the_free_molecule_eV": {"rev-vdW-DF2": 0.55, "r²SCAN+rVV10": 0.31, "optB88-vdW": 0.61, "RPBE": 1.24, "range": "0.93 eV, 137% of their mean size (0.30 eV without RPBE)", "signs": "agree"}, "reaction_energy_eV": {"rev-vdW-DF2": -0.1, "r²SCAN+rVV10": -0.32, "optB88-vdW": -0.03, "RPBE": 0.06, "range": "0.38 eV, 298% of their mean size (0.29 eV without RPBE)", "signs": "differ, but only by RPBE's"}, "rates": {"about": "By transition-state theory, at kT/h over the highest in free energy of the top and the two sides, with no tunnelling, diffusion or count of equivalent paths. Where two fragments meet, a constant is per site, and is to be multiplied by both coverages. The adsorbate's atoms vibrate harmonically on a rigid slab, with imaginary modes and those under 50 cm⁻¹ raised to that, which understates the entropy of what is loosely bound.", "°C": [200, 300, 400], "forward": {"rev-vdW-DF2_zero_point_change_to_the_top_eV": -0.17, "rev-vdW-DF2_prefactor_over_the_top_at_300_°C_per_s": "3.1e+12", "log10_rate_constant_per_s": {"rev-vdW-DF2": [4.2, 5.7, 6.8], "r²SCAN+rVV10": [5.1, 6.4, 7.4], "optB88-vdW": [3.3, 4.9, 6.1], "RPBE": [2.8, 4.5, 5.7], "range": [2.3, 1.9, 1.7], "range_without_RPBE": [1.8, 1.5, 1.3]}}, "backward": {"rev-vdW-DF2_zero_point_change_to_the_top_eV": -0.06, "rev-vdW-DF2_prefactor_over_the_top_at_300_°C_per_s": "1.8e+13", "log10_rate_constant_per_s": {"rev-vdW-DF2": [2.8, 4.7, 6.0], "r²SCAN+rVV10": [1.3, 3.4, 4.9], "optB88-vdW": [2.5, 4.5, 5.8], "RPBE": [3.0, 4.8, 6.1], "range": [1.7, 1.4, 1.2], "range_without_RPBE": [1.5, 1.3, 1.1]}}, "from_the_gas": {"about": "Of an ideal gas that is trapped at every collision, and then either leaves or takes this step, on 15 sites a nm².", "collisions_per_site_and_s_at_10_Pa": [12000.0, 11000.0, 10000.0], "log10_chance_per_collision": {"rev-vdW-DF2": [-7.8, -6.9, -6.2], "r²SCAN+rVV10": [-5.3, -4.8, -4.4], "optB88-vdW": [-8.5, -7.4, -6.6], "RPBE": [-15.2, -12.9, -11.3], "range": [9.9, 8.1, 6.9], "range_without_RPBE": [3.2, 2.6, 2.2]}}}, "in_rev-vdW-DF2": {"apart": {"CH2CO*": "C to 1 Cu", "CHCO*": "C to 2 Cu", "H*": "H to 3 Cu"}, "along_the_path": {"before": {"eV_against_the_top_on_the_structures_mesh": -0.93, "parting_C1–H2_Å": 1.09, "bonded": "C to 1 Cu"}, "top": {"eV_against_the_top_on_the_structures_mesh": 0.0, "parting_C1–H2_Å": 1.55, "bonded": "C to 2 Cu; H to 1 Cu"}, "after": {"eV_against_the_top_on_the_structures_mesh": -0.96, "parting_C1–H2_Å": 2.97, "bonded": "C to 2 Cu; H to 3 Cu"}}, "at_the_top": {"bonds_to_the_slab_Å": {"C1–Cu(s)": [2.11, 2.31], "H2–Cu(s)": [1.7]}, "own_bonds_Å": {"C1–H3": 1.1, "C1–C4": 1.33, "C4–O5": 1.17}, "bader_charge_e": -0.29, "bader_charges_e": {"C1": -0.14, "H2": -0.04, "H3": 0.11, "C4": 0.85, "O5": -1.07}, "work_function_eV": {"clean": 5.02, "with_it": 4.75}, "d_band_centre_of_the_bonded_atoms_when_clean_eV": -2.44, "largest_move_of_a_slab_atom_Å": 0.15, "wavenumbers_cm-1": "1133i 45 52 104 136 264 442 512 583 752 981 1118 1210 2072 3037", "structure_Å": "C1 0.00 0.00 1.83; H2 -0.07 -1.41 1.17; H3 -0.97 -0.05 2.33; C4 1.05 0.21 2.62; O5 2.00 0.38 3.28; Cu(s) -0.17 1.27 0.15; Cu(s) 1.10 -0.95 0.02"}}, "notes": ["In RPBE the reactant lies above the free molecule at this structure, so that method's rates here mean little.", "No barrier was sought between the gas and its adsorbed state."], "run_times": ["a search for a fragment's poses with the learned potential PET-MAD (69 atoms): 493 s on 16 vCPUs (Intel Xeon).", "a search for a step's saddles with the learned potential PET-MAD (69 atoms): 1,059 s on 16 vCPUs (Intel Xeon).", "rev-vdW-DF2 search for a saddle and its ends in our DFT code, with the learned potential PET-MAD choosing the steps (69 atoms): 803 s on 16 vCPUs (AMD EPYC).", "rev-vdW-DF2 relaxation of a slab in our DFT code (64 atoms): 33 s on 16 vCPUs (AMD EPYC).", "rev-vdW-DF2 single point on a slab in our DFT code, with a search for lower electronic states, 3 runs (64 to 69 atoms): 61 to 414 s each on 16 vCPUs (AMD EPYC, Intel Xeon).", "r²SCAN+rVV10 single point on a slab in our DFT code, with a search for lower electronic states, 2 runs (64 to 69 atoms): 156 to 253 s each on 16 vCPUs (AMD EPYC, Intel Xeon).", "optB88-vdW single point on a slab in our DFT code, with a search for lower electronic states, 2 runs (64 to 69 atoms): 51 to 67 s each on 16 vCPUs (AMD EPYC).", "RPBE single point on a slab in our DFT code, with a search for lower electronic states, 2 runs (64 to 69 atoms): 42 to 99 s each on 16 vCPUs (AMD EPYC).", "searches for saddles and their ends with a learned potential, and not DFT (69 atoms): 24 s on one shared H100.", "rev-vdW-DF2 force constants of an adsorbate by finite differences in our DFT code (69 atoms): 414 s on 16 vCPUs (AMD EPYC)."]}